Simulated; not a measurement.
{"formula": "MgMn4O8", "space_group": "Imm2", "property": "Bader charges", "method": {"name": "r²SCAN+U (U = 1.7 eV on Mn), with Bader's analysis of the density", "program": "our DFT code", "known_error": "In our tests on over 100 crystals, our DFT code's and VASP's mean charges of an element differed by 0.01 e in the median, and by about 0.3 e at most, in perchlorates, where our DFT code's match a calculation with all the electrons."}, "notes": ["Sites are numbered by element in the order of the structure's list, and are given only where an element's atoms differ by 0.05 e or more.", "A Bader charge is not an oxidation state: in a salt it's usually smaller, and in an alloy it also counts how the atoms share the space.", "Our own script averages the atoms' charges, and gives any maximum of the density on a bond between two like atoms of a non-metal or metalloid to those atoms.", "The remaining notes are on the crystal's structure and ground state.", "In our tests on oxides, the gap in r²SCAN with a U missed measured ones by 0.5 eV on average, and was about as often too wide as too narrow.", "r²SCAN+U can choose the wrong magnetic order, or give one to a crystal that really has none."], "caution": "The crystal's structure or ground state is in some doubt; see the notes after the results.", "structure": {"cell": {"a": 5.712, "b": 5.751, "c": 8.731}, "sites": [["Mg", "2a", 0, 0, 0], ["Mn", "4c", 0.2438, 0, 0.3648], ["Mn", "4d", 0, 0.2451, 0.6133], ["O", "4c", 0.223, 0, 0.5814], ["O", "4c", 0.2744, 0, 0.138], ["O", "4d", 0, 0.2148, 0.3618], ["O", "4d", 0, 0.2763, 0.8646]], "relaxed_in": "r²SCAN+U (U = 1.7 eV on Mn)", "starting_structure": "a calculated one from the Alexandria database"}, "values": {"mean_charges_e": {"Mg": 1.76, "Mn": 1.9, "O": -1.17}, "charges_of_unlike_sites_e": {"Mn1": 1.99, "Mn2": 1.81, "O1": -1.07, "O2": -1.28, "O3": -1.04, "O4": -1.28}, "mean_basin_volumes_Å3": {"Mg": 5.4, "Mn": 7.4, "O": 13.6}}, "ground_state": {"method": "r²SCAN+U", "program": "our DFT code", "energy_above_hull_meV_per_atom": 60, "magnetic_order": "ferrimagnetic"}, "notes_on_the_results": {"notes": ["The remaining notes are on the crystal's structure and ground state.", "Another structure of this formula, one from the Materials Project in space group R-3m, lies 9 meV per atom below the crystal.", "In rougher runs, whose k-points may differ, another magnetic order lies only 2.3 meV per Mn above the one that is given, and has a gap in r²SCAN+U that is about 0.6 eV wider.", "In its magnetic order, a distortion strains the crystal by up to 0.4% and shifts atoms by up to 0.01 Å, which is averaged out in the structure that is given."]}, "run_times": {"this_property": ["Our DFT code, r²SCAN+U single point with Bader charges (13 atoms, 300 k-points, spin-polarised): 35 s on 16 vCPUs (AMD EPYC)."]}}